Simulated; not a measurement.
{"formula": "WO(PO4)", "space_group": "C2/c", "property": "relaxed structure and formation energy", "method": {"name": "r²SCAN+U (U = 3 eV on W)", "program": "dft", "known_error": "On oxides and halides with a U in our tests, it missed measured formation enthalpies by 0.03 eV per atom and volumes by 1% on average. Its competing phases and elements may have used any of our builds. Put on one zero, their energies agreed within 0.13 meV per atom in nine of ten, but about one magnetic run in fifty ended in another state."}, "notes": ["A learned potential took the relaxation's first steps, and DFT finished it. No distortion of lower symmetry was looked for, except any that an order of spins or orbitals brings, so the crystal may be unstable against one.", "The values with spin–orbit coupling rest on a further run, with no atom moved and the spins started along c. All the others leave it out.", "The hull is built from a list of measured and predicted phases of these elements, in the same method. Most of those were relaxed by a learned potential and then loosely by DFT, which in a few left the potential's cell as it was.", "The energies of the metals with a U, and of O₂, F₂ and Cl₂, each have a shift that is fitted to measured formation enthalpies.", "A label such as O1 counts that element's sites, in the structure's order.", "The formation energy is relative to W's fitted energy, black P (measured enthalpies usually start from red P or else from white P, which lies higher) and O₂'s fitted energy.", "Its gap is called direct or indirect in the zone of the magnetic cell, which is twice as large as the crystal's primitive cell and folds its bands.", "The formation energy isn't corrected for spin–orbit coupling.", "The gap in r²SCAN+U may be too narrow, but a U on Mo or W can also open a gap in a crystal that is really a metal.", "The magnetic orders were compared without spin–orbit coupling, which is strong on W, and can change which is lowest.", "r²SCAN+U can choose the wrong magnetic order, or give one to a crystal that really has none.", "A U can give moments to a compound with one d electron that really has none, as it does the metal SrVO₃, and VO₂, whose ions really pair."], "caution": "Some of these results are doubtful; see the notes after them.", "values": {"formation_energy_eV_per_atom": -2.314, "energy_above_hull_meV_per_atom": 15, "band_gap_eV": 1.11, "gap_is_direct": false, "least_direct_gap_eV": 1.22, "density_g_per_cm3": 5.68, "volume_Å3_per_atom": 12.31, "magnetic_order": "antiferromagnetic", "kind_of_order_is_decided_in_this_method": true, "net_moment_μB_per_formula_unit": 0.0, "band_gap_with_spin_orbit_eV": 1.11, "dimensions_of_bonding": 3, "is_polar": false, "nearest_neighbours_Å": {"P–O": 1.53, "W–O": 1.89}, "neighbours": {"W": "6 O (2 at 1.89, 2 at 1.99 and 2 at 2.00 Å) [WO₆ octahedron, angles 87 to 93°]", "P": "4 O at 1.53 Å", "O1": "2 W at 1.89 Å (152° apart)", "O2": "1 P at 1.53 Å and 1 W at 1.99 Å (P–O–W 143°)", "O3": "1 P at 1.53 Å and 1 W at 2.00 Å (P–O–W 141°)"}, "shortest_distances_of_other_pairs_Å": {"W–W": 3.67}, "lowest_mixture_of_other_formulas": [{"formula": "W2(PO4)3", "space_group": "R-3", "share_of_atoms": 0.607, "formation_energy_eV_per_atom": -2.326, "structure_is_from": "the Materials Project"}, {"formula": "W2O4(PO4)", "space_group": "P2_12_12_1", "share_of_atoms": 0.393, "formation_energy_eV_per_atom": -2.293, "structure_is_from": "the Materials Project"}], "energy_above_that_mixture_meV_per_atom": -1}, "measured": ["Measured on PWO5 (Pna21): volume 13.67 Å³/atom (diffraction)."], "structure": {"cell": {"a": 7.436, "b": 7.293, "c": 7.34, "beta": 120.05}, "sites": [["W", "4a", 0, 0, 0], ["P", "4e", 0, 0.3836, 0.25], ["O", "4e", 0, 0.9372, 0.25], ["O", "8f", -0.0076, 0.2613, 0.0761], ["O", "8f", 0.1897, 0.5095, 0.3415]], "relaxed_in": "r²SCAN+U (U = 3 eV on W)", "before_relaxation": {"source": "a calculated one from the Alexandria database", "space_group": "C2/c", "cell": {"a": 7.478, "b": 7.602, "c": 7.471, "beta": 119.52}, "sites": [["W", "4a", 0, 0, 0], ["P", "4e", 0, 0.3723, 0.25], ["O", "4e", 0, 0.9364, 0.25], ["O", "8f", 0.005, 0.2549, 0.0835], ["O", "8f", 0.1883, 0.495, 0.3465]]}}, "notes_on_the_results": {"notes": ["Through its 6 O, W shares corners with 2 W (W–O–W 152°) and 4 P. Through its 4 O, P shares corners with 4 W.", "The crystal lies 15 meV per atom above another structure of this formula, one from the Materials Project in space group P2_12_12_1. That structure has a formation energy of −2.329 eV per atom and 13.8 Å³ per atom, and is listed with 28 atoms in its primitive cell. On its own mesh of k-points, that structure's gap is 1.0 eV in r²SCAN+U (a full calculation may find another magnetic order, and a gap that differs by about 1 eV).", "Occupations of the d shells' natural orbitals, out of 1 for each spin, with U = 3 eV on W: W, majority 0.97, 0.37, 0.33, 0.30, 0.27 and minority 0.35, 0.32, 0.26, 0.24, 0.18.", "The electrons with a U may settle in several states, and this is the lowest that a search found in this cell."]}, "run_times": {"relaxation_and_ground_state": ["The learned potential PET-MAD, first guess at the structure, which DFT may not use (14 atoms): 12 s on 4 vCPUs (AMD EPYC).", "r²SCAN+U single point, 5 runs: from 10 s (14 atoms, 128 k-points, light settings) to 15 s (28 atoms, 16 k-points, spin-polarised, light settings) on 4 vCPUs (AMD EPYC), summing to 64 s.", "r²SCAN+U single point, 15 runs (spin-polarised): from 5 s (14 atoms, 128 k-points, light settings) to 20 s (14 atoms, 256 k-points) on 16 vCPUs (AMD EPYC), summing to 3.4 min.", "r²SCAN+U search for the lowest filling of the orbitals, 2 runs (spin-polarised, light settings): 26 s (28 atoms, 8 k-points) and 2.7 min (14 atoms, 18 k-points) on 4 vCPUs (AMD EPYC).", "r²SCAN+U relaxation (14 atoms, 128 k-points, spin-polarised, 8 steps): 20 s on 16 vCPUs (AMD EPYC).", "r²SCAN+U single point with band energies, 3 runs (28 atoms, spin-polarised): from 13 s (16 k-points, bands at 12 k-points) to 36 s (120 k-points, bands at 75 k-points) on 16 vCPUs (AMD EPYC), summing to 81 s.", "r²SCAN+U+SOC single point with band energies (28 atoms, 16 k-points, bands at 12 k-points): 35 s on 16 vCPUs (AMD EPYC).", "Together these used 1.8 vCPU-hours."]}}